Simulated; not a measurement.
{"formula": "NaCd2InTe4", "space_group": "I-42m", "property": "spin–orbit splittings at the band edges", "method": {"name": "r²SCAN with spin–orbit coupling", "program": "dft", "known_error": "In our tests on 11 semiconductors with no atom heavier than tellurium, r²SCAN's split-off energies were typically 5% under the measured ones (in Carrier and Wei, arXiv:cond-mat/0403409), while its gaps are usually too narrow, and its spin splittings have had only one test against measurement (Sakano et al., arXiv:1205.3005)."}, "notes": ["The bands, and so the gap, were made self-consistent with spin–orbit coupling, with no atom moved.", "The remaining notes are on the crystal's structure and ground state.", "The gap in r²SCAN+rVV10 is typically 20 to 30% too narrow, by our tests.", "With spin–orbit coupling a gap in r²SCAN+rVV10 is usually too narrow, so it needn't be nearer the real one than the gap without."], "structure": {"cell": {"a": 6.732, "c": 12.715}, "sites": [["Na", "2a", 0, 0, 0], ["Cd", "4d", 0, 0.5, 0.25], ["In", "2b", 0, 0, 0.5], ["Te", "8i", 0.238, 0.238, 0.3716]], "relaxed_in": "r²SCAN+rVV10", "starting_structure": "a calculated one, made by putting other elements into a structure from the Materials Project or the Crystallography Open Database and relaxing it with the learned potential PET-OMat"}, "values": {"r²SCAN_gap_without_the_coupling_eV": 1.42, "r²SCAN_gap_with_the_coupling_eV": 1.19, "valence_top_at": "Γ", "conduction_bottom_at": "Γ", "valence_split_off_energy_eV": 0.82, "valence_spin_splitting_meV": 0, "valence_spin_splitting_coefficient_α_eV_Å": 0.17, "conduction_spin_splitting_meV": 0, "conduction_spin_splitting_coefficient_α_eV_Å": "under 0.05"}, "ground_state": {"method": "r²SCAN+rVV10", "program": "dft", "energy_above_hull_meV_per_atom": 27, "magnetic_order": "none"}, "notes_on_the_results": {"notes": ["Without the coupling, the valence edge at Γ has three levels within 121 meV. With it, the second pair of levels there lies 84 meV lower than the first, and the third 868 meV lower. That fits one threefold level which the crystal field has split, with a split-off energy of 820 meV, though the levels' orbitals weren't examined.", "Without the coupling, the conduction edge isn't a threefold level that lies clear of the other bands, so it gets no split-off energy.", "Spins at the valence edge: the band's two branches lie within 1 meV of each other. Near Γ they part by 2αk, with a linear coefficient α of 0.17 eV Å across [0 0 1] and next to nothing along it. The spins turn the opposite way to k as k goes round the point, in Dresselhaus's pattern. Their component along any one axis makes up at most 50% of their squared length, with each direction of k weighted by its splitting squared. Rashba's pattern makes up 0% of the spins' squared length, with the same weights.", "Spins at the conduction edge: the band's two branches lie within 1 meV of each other. Near Γ they have no splitting that is linear in k, or one with a coefficient under 0.05 eV Å. The fit gives about 0.011, which is too small to be resolved here."]}, "run_times": {"this_property": ["r²SCAN single point, 2 runs (8 atoms): 12 s (32 k-points) and 17 s (147 k-points) on 4 vCPUs (Intel Xeon).", "r²SCAN single point with band energies, 2 runs (8 atoms, 32 k-points): 14 s (bands at 39 k-points) and 14 s (bands at 3 k-points) on 4 vCPUs.", "r²SCAN+SOC single point with band energies (8 atoms, 32 k-points, with a search for the band edges over many further k-points): 39 s on 16 vCPUs (Intel Xeon).", "Together these used 14 vCPU-minutes."]}}